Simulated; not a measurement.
{"formula": "PtBi5", "space_group": "Cm", "property": "plasma frequency and Fermi velocity", "method": {"name": "r²SCAN+rVV10", "program": "The DFT code and BoltzTraP2 26.3.1", "known_error": "In our tests on 28 metals, its plasma frequencies missed the measured ones by 13% in the median and were mostly too high, most of all in the magnets Fe and FeSn, at 1.7 and 2.6 times the measured."}, "notes": ["BoltzTraP2 interpolated the bands from 896 irreducible k-points. The sums over the Fermi surface are at 300 K, without spin–orbit coupling. The plasma frequency is Drude's, unscreened. All electrons are taken to have one mean free path λ, which isn't calculated. Correlations that make electrons heavier are left out."], "caution": "The crystal's structure or ground state is in some doubt; see the notes after the results.", "structure": {"cell": {"a": 13.013, "b": 4.003, "c": 6.797, "beta": 93.8}, "sites": [["Pt", "2a", 0, 0, 0], ["Bi", "2a", 0.048, 0, 0.4033], ["Bi", "2a", 0.3648, 0, 0.1482], ["Bi", "2a", 0.4215, 0, 0.7183], ["Bi", "2a", 0.6505, 0, -0.0361], ["Bi", "2a", 0.7247, 0, 0.5297]], "relaxed_in": "r²SCAN+rVV10", "starting_structure": "a calculated one from the Alexandria database"}, "values": {"plasma_frequency_eV": 3.88, "rms_fermi_velocity_1e5_m_per_s": 7.02, "resistivity_times_mean_free_path_1e-16_ohm_m2": 23.9, "lowest_plasma_frequency_eV": 3.03, "highest_plasma_frequency_eV": 4.88, "resistivity_times_mean_free_path_along_best_axis_1e-16_ohm_m2": 15.6, "resistivity_times_mean_free_path_along_worst_axis_1e-16_ohm_m2": 38.2}, "ground_state": {"method": "r²SCAN+rVV10", "program": "dft", "energy_above_hull_meV_per_atom": 108, "magnetic_order": "none"}, "notes_on_the_results": {"notes": ["The plasma frequency is 4.88 eV along b, 3.50 at 21° from the normal to the ab plane and 3.03 at 6° from [10−1], with a root mean square of 3.88. On their own k-mesh, these sums have 0.34 states per eV and atom at the Fermi level.", "The resistivity times λ is 15.6 × 10⁻¹⁶ Ω m² along b, 28.2 at 14° from the normal to the ab plane and 38.2 at 14° from a, with a harmonic mean of 23.9.", "The remaining notes are on the crystal's structure and ground state.", "The crystal's relaxation moved far from the starting structure."]}, "run_times": {"this_property": ["r²SCAN+rVV10 single point with band energies, 5 runs (6 atoms, 270 k-points): from 7 s (bands at 121 k-points) to 22 s (bands at 896 k-points) on 16 vCPUs, summing to 85 s.", "BoltzTraP2, band interpolation and Boltzmann transport, 3 runs (6 atoms, 5 bands): from 6 s (338 irreducible k-points) to 8 s (121 irreducible k-points) on 4 vCPUs (AMD EPYC), summing to 21 s.", "Together these used 24 vCPU-minutes."]}}